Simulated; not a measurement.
{"formula": "NaInCr2O8·2H2O", "space_group": "C2/m", "property": "band gap", "method": {"name": "HSE06, without phonons or spin–orbit coupling, but for the values that name the coupling", "program": "dft", "known_error": "We have no test on chromates, and in our tests on 35 oxides of other early transition metals with wide gaps, HSE06 lay 1.0 eV above the measured edge of absorption on average."}, "notes": ["The chromate ion also absorbs light below this gap, by an excitation within the ion, so the gap is no edge of absorption.", "Coordinates of k are in the reciprocal axes of the conventional cell."], "values": {"band_gap_eV": 4.09, "gap_type": "direct", "valence_top_at": "zone-boundary point k = (1, 0, −0.5)", "conduction_bottom_at": "zone-boundary point k = (1, 0, −0.5)", "least_direct_gap_eV": 4.09, "band_gap_with_spin_orbit_eV": 4.09}, "structure": {"cell": {"a": 10.773, "b": 5.608, "c": 7.323, "beta": 112.5}, "sites": [["Na", "2a", 0, 0, 0], ["In", "2c", 0, 0, 0.5], ["Cr", "4i", 0.386, 0, 0.1765], ["O", "4i", 0.2104, 0, 0.5601], ["O", "4i", 0.251, 0, 0.2222], ["O", "4i", 0.3483, 0, 0.943], ["O", "8j", 0.0232, 0.2547, 0.7278], ["H", "4i", 0.2456, 0, 0.4548], ["H", "4i", 0.2796, 0, 0.6944]], "relaxed_in": "r²SCAN", "starting_structure": "a measured one from the Crystallography Open Database"}, "ground_state": {"method": "r²SCAN", "program": "dft", "energy_above_hull_meV_per_atom": 0, "band_gap_eV": 2.95, "magnetic_order": "none"}, "notes_on_the_results": {"notes": ["Spin–orbit coupling doesn't change the gap in r²SCAN on this structure, and so is taken not to change HSE06's."]}, "run_times": {"this_property": ["HSE06 single point with band energies (18 atoms, 48 k-points, bands at 4 k-points): 25 s on 16 vCPUs (AMD EPYC).", "r²SCAN+SOC single point with band energies (18 atoms, 48 k-points, with a search for the band edges over many further k-points): 13 s on 16 vCPUs (AMD EPYC).", "Together these used 10 vCPU-minutes.", "Of these, the runs added for a study of the band edges with spin–orbit coupling (methods run: r²SCAN+SOC) used 3.5 vCPU-minutes.", "A calculation may also rest on runs that weren't added for it."]}}